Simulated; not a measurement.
{"series": "on β-Si₃N₄(0001) with 6.0 NH₂ and 6.0 NH per nm²: VOL₃ binds at N–H and loses L as HL", "what_changes": "the ligand L", "about": "These values are gathered from the members' own records, and the series may have further members that aren't given here. A pair of members is compared in the methods that have both. The methods disagree on it if two put it in opposite orders, each by more than any stated margin, and it's otherwise too close to tell if one is within that margin. Signs are counted likewise. A percentage is null where the mean size is within the margin. Agreement between methods doesn't show that they're right.", "quantities": [{"quantity": "the barrier from the lowest earlier minimum on the surface to the saddle, in eV", "methods_and_checks": [{"for": ["Cl"], "about": "Plane-wave PAW DFT on slabs in the DFT code, with no zero-point terms. A learned potential proposed the structures, r²SCAN+rVV10 converged them, and any other method is a single point on those. This sort of step missed our check against measurements. Against 4 measured apparent activation energies, of silanes with silica's OH and of water with Al–CH₃, with zero-point terms added, r²SCAN+rVV10 was off by 0.27 eV on average (31% of their mean size), and too low in 2. On the same structures the error was 0.26 eV (30%) in HSE06-D3(BJ), 0.28 eV (33%) in rev-vdW-DF2, 0.48 eV (56%) in RPBE. Of 5 differences over 0.3 eV between those cases, r²SCAN+rVV10 had the right sign in 3, and was off by 0.45 eV (55%) on average. One reference was measured in supercritical CO₂, and one is our slope through two measured rates. No barrier of a metal precursor, or on a nitride, was checked. As a rough test of energies, one molecule's ligand exchanges in r²SCAN+rVV10 released this share of a whole cycle's measured heat, which includes the film's condensation: 72% for Al₂O₃. RPBE has no dispersion term, so can put a state that dispersion binds, as it does a large adsorbed molecule, far too high. The methods' agreement is therefore also counted without it. A value “on a cluster” is a hybrid's on the slab, corrected to the named method on a cluster that is cut from it, and so isn't independent of that hybrid's."}, {"for": ["OiPr"], "about": "Plane-wave PAW DFT on slabs in the DFT code, with no zero-point terms. A learned potential proposed the structures, r²SCAN+rVV10 converged them, and any other method is a single point on those. This sort of step missed our check against measurements. Against 4 measured apparent activation energies, of silanes with silica's OH and of water with Al–CH₃, with zero-point terms added, r²SCAN+rVV10 was off by 0.27 eV on average (31% of their mean size), and too low in 2. On the same structures the error was 0.26 eV (30%) in HSE06-D3(BJ), 0.28 eV (33%) in rev-vdW-DF2, 0.48 eV (56%) in RPBE. Of 5 differences over 0.3 eV between those cases, r²SCAN+rVV10 had the right sign in 3, and was off by 0.45 eV (55%) on average. One reference was measured in supercritical CO₂, and one is our slope through two measured rates. No barrier of a metal precursor, or on a nitride, was checked. As a rough test of energies, one molecule's ligand exchanges in r²SCAN+rVV10 released this share of a whole cycle's measured heat, which includes the film's condensation: 72% for Al₂O₃. RPBE has no dispersion term, so can put a state that dispersion binds, as it does a large adsorbed molecule, far too high. The methods' agreement is therefore also counted without it."}], "members": [{"member": "Cl", "r²SCAN+rVV10": 0.48, "HSE06-D3(BJ)": 0.48, "rev-vdW-DF2": 0.47, "RPBE": 0.59, "ωB97M-V on a cluster": 0.59}, {"member": "OiPr", "r²SCAN+rVV10": 1.05, "HSE06-D3(BJ)": 1.15, "rev-vdW-DF2": 1.14, "RPBE": 1.72, "ωB97M-V": 1.17}], "agreement": {"margin": 0.03, "all methods but RPBE and ωB97M-V on a cluster": {"on_each_member's_sign": {"agree": 2, "disagree": 0}, "on_each_pair's_order": {"agree": 1, "disagree": 0}}, "all methods": {"on_each_member's_sign": {"agree": 2, "disagree": 0}, "on_each_pair's_order": {"agree": 1, "disagree": 0}}, "HSE06-D3(BJ) against r²SCAN+rVV10": {"on_each_member's_sign": {"agree": 2, "disagree": 0}, "on_each_pair's_order": {"agree": 1, "disagree": 0}, "mean_difference": 0.05, "mean_absolute_difference_as_percent_of_the_mean_size": 6.5, "mean_absolute_difference_in_changes_between_members_as_percent_of_their_mean_size": 17.5}, "rev-vdW-DF2 against r²SCAN+rVV10": {"on_each_member's_sign": {"agree": 2, "disagree": 0}, "on_each_pair's_order": {"agree": 1, "disagree": 0}, "mean_difference": 0.04, "mean_absolute_difference_as_percent_of_the_mean_size": 6.5, "mean_absolute_difference_in_changes_between_members_as_percent_of_their_mean_size": 17.5}, "RPBE against r²SCAN+rVV10": {"on_each_member's_sign": {"agree": 2, "disagree": 0}, "on_each_pair's_order": {"agree": 1, "disagree": 0}, "mean_difference": 0.39, "mean_absolute_difference_as_percent_of_the_mean_size": 51.0, "mean_absolute_difference_in_changes_between_members_as_percent_of_their_mean_size": 98.2}}}, {"quantity": "the largest rise on the whole way from the reactants to the products, any desorption included, in eV", "methods_and_checks": [{"for": ["Cl"], "about": "Plane-wave PAW DFT on slabs in the DFT code, with no zero-point terms. A learned potential proposed the structures, r²SCAN+rVV10 converged them, and any other method is a single point on those. This sort of step missed our check against measurements. Against 4 measured apparent activation energies, of silanes with silica's OH and of water with Al–CH₃, with zero-point terms added, r²SCAN+rVV10 was off by 0.27 eV on average (31% of their mean size), and too low in 2. On the same structures the error was 0.26 eV (30%) in HSE06-D3(BJ), 0.28 eV (33%) in rev-vdW-DF2, 0.48 eV (56%) in RPBE. Of 5 differences over 0.3 eV between those cases, r²SCAN+rVV10 had the right sign in 3, and was off by 0.45 eV (55%) on average. One reference was measured in supercritical CO₂, and one is our slope through two measured rates. No barrier of a metal precursor, or on a nitride, was checked. As a rough test of energies, one molecule's ligand exchanges in r²SCAN+rVV10 released this share of a whole cycle's measured heat, which includes the film's condensation: 72% for Al₂O₃. RPBE has no dispersion term, so can put a state that dispersion binds, as it does a large adsorbed molecule, far too high. The methods' agreement is therefore also counted without it. A value “on a cluster” is a hybrid's on the slab, corrected to the named method on a cluster that is cut from it, and so isn't independent of that hybrid's."}, {"for": ["OiPr"], "about": "Plane-wave PAW DFT on slabs in the DFT code, with no zero-point terms. A learned potential proposed the structures, r²SCAN+rVV10 converged them, and any other method is a single point on those. This sort of step missed our check against measurements. Against 4 measured apparent activation energies, of silanes with silica's OH and of water with Al–CH₃, with zero-point terms added, r²SCAN+rVV10 was off by 0.27 eV on average (31% of their mean size), and too low in 2. On the same structures the error was 0.26 eV (30%) in HSE06-D3(BJ), 0.28 eV (33%) in rev-vdW-DF2, 0.48 eV (56%) in RPBE. Of 5 differences over 0.3 eV between those cases, r²SCAN+rVV10 had the right sign in 3, and was off by 0.45 eV (55%) on average. One reference was measured in supercritical CO₂, and one is our slope through two measured rates. No barrier of a metal precursor, or on a nitride, was checked. As a rough test of energies, one molecule's ligand exchanges in r²SCAN+rVV10 released this share of a whole cycle's measured heat, which includes the film's condensation: 72% for Al₂O₃. RPBE has no dispersion term, so can put a state that dispersion binds, as it does a large adsorbed molecule, far too high. The methods' agreement is therefore also counted without it."}], "members": [{"member": "Cl", "r²SCAN+rVV10": 0.66, "HSE06-D3(BJ)": 0.58, "rev-vdW-DF2": 0.51, "RPBE": 0.71, "ωB97M-V on a cluster": 0.59}, {"member": "OiPr", "r²SCAN+rVV10": 1.05, "HSE06-D3(BJ)": 1.15, "rev-vdW-DF2": 1.14, "RPBE": 2.05, "ωB97M-V": 1.17}], "agreement": {"margin": 0.03, "all methods but RPBE and ωB97M-V on a cluster": {"on_each_member's_sign": {"agree": 2, "disagree": 0}, "on_each_pair's_order": {"agree": 1, "disagree": 0}}, "all methods": {"on_each_member's_sign": {"agree": 2, "disagree": 0}, "on_each_pair's_order": {"agree": 1, "disagree": 0}}, "HSE06-D3(BJ) against r²SCAN+rVV10": {"on_each_member's_sign": {"agree": 2, "disagree": 0}, "on_each_pair's_order": {"agree": 1, "disagree": 0}, "mean_difference": 0.01, "mean_absolute_difference_as_percent_of_the_mean_size": 10.5, "mean_absolute_difference_in_changes_between_members_as_percent_of_their_mean_size": 46.2}, "rev-vdW-DF2 against r²SCAN+rVV10": {"on_each_member's_sign": {"agree": 2, "disagree": 0}, "on_each_pair's_order": {"agree": 1, "disagree": 0}, "mean_difference": -0.03, "mean_absolute_difference_as_percent_of_the_mean_size": 14.0, "mean_absolute_difference_in_changes_between_members_as_percent_of_their_mean_size": 61.5}, "RPBE against r²SCAN+rVV10": {"on_each_member's_sign": {"agree": 2, "disagree": 0}, "on_each_pair's_order": {"agree": 1, "disagree": 0}, "mean_difference": 0.525, "mean_absolute_difference_as_percent_of_the_mean_size": 61.4, "mean_absolute_difference_in_changes_between_members_as_percent_of_their_mean_size": 243.6}}}, {"quantity": "the saddle's energy from the gas, in eV", "methods_and_checks": [{"for": ["Cl"], "about": "Plane-wave PAW DFT on slabs in the DFT code, with no zero-point terms. A learned potential proposed the structures, r²SCAN+rVV10 converged them, and any other method is a single point on those. This sort of step missed our check against measurements. Against 4 measured apparent activation energies, of silanes with silica's OH and of water with Al–CH₃, with zero-point terms added, r²SCAN+rVV10 was off by 0.27 eV on average (31% of their mean size), and too low in 2. On the same structures the error was 0.26 eV (30%) in HSE06-D3(BJ), 0.28 eV (33%) in rev-vdW-DF2, 0.48 eV (56%) in RPBE. Of 5 differences over 0.3 eV between those cases, r²SCAN+rVV10 had the right sign in 3, and was off by 0.45 eV (55%) on average. One reference was measured in supercritical CO₂, and one is our slope through two measured rates. No barrier of a metal precursor, or on a nitride, was checked. As a rough test of energies, one molecule's ligand exchanges in r²SCAN+rVV10 released this share of a whole cycle's measured heat, which includes the film's condensation: 72% for Al₂O₃. RPBE has no dispersion term, so can put a state that dispersion binds, as it does a large adsorbed molecule, far too high. The methods' agreement is therefore also counted without it. A value “on a cluster” is a hybrid's on the slab, corrected to the named method on a cluster that is cut from it, and so isn't independent of that hybrid's."}, {"for": ["OiPr"], "about": "Plane-wave PAW DFT on slabs in the DFT code, with no zero-point terms. A learned potential proposed the structures, r²SCAN+rVV10 converged them, and any other method is a single point on those. This sort of step missed our check against measurements. Against 4 measured apparent activation energies, of silanes with silica's OH and of water with Al–CH₃, with zero-point terms added, r²SCAN+rVV10 was off by 0.27 eV on average (31% of their mean size), and too low in 2. On the same structures the error was 0.26 eV (30%) in HSE06-D3(BJ), 0.28 eV (33%) in rev-vdW-DF2, 0.48 eV (56%) in RPBE. Of 5 differences over 0.3 eV between those cases, r²SCAN+rVV10 had the right sign in 3, and was off by 0.45 eV (55%) on average. One reference was measured in supercritical CO₂, and one is our slope through two measured rates. No barrier of a metal precursor, or on a nitride, was checked. As a rough test of energies, one molecule's ligand exchanges in r²SCAN+rVV10 released this share of a whole cycle's measured heat, which includes the film's condensation: 72% for Al₂O₃. RPBE has no dispersion term, so can put a state that dispersion binds, as it does a large adsorbed molecule, far too high. The methods' agreement is therefore also counted without it."}], "members": [{"member": "Cl", "r²SCAN+rVV10": -0.55, "HSE06-D3(BJ)": -0.69, "rev-vdW-DF2": -0.39, "RPBE": 0.71, "ωB97M-V on a cluster": -0.52}, {"member": "OiPr", "r²SCAN+rVV10": 0.15, "HSE06-D3(BJ)": 0.14, "rev-vdW-DF2": 0.32, "RPBE": 2.05, "ωB97M-V": 0.2}], "agreement": {"margin": 0.03, "all methods but RPBE and ωB97M-V on a cluster": {"on_each_member's_sign": {"agree": 2, "disagree": 0}, "on_each_pair's_order": {"agree": 1, "disagree": 0}}, "all methods": {"on_each_member's_sign": {"agree": 1, "disagree": 1}, "on_each_pair's_order": {"agree": 1, "disagree": 0}}, "HSE06-D3(BJ) against r²SCAN+rVV10": {"on_each_member's_sign": {"agree": 2, "disagree": 0}, "on_each_pair's_order": {"agree": 1, "disagree": 0}, "mean_difference": -0.075, "mean_absolute_difference_as_percent_of_the_mean_size": 21.4, "mean_absolute_difference_in_changes_between_members_as_percent_of_their_mean_size": 18.6}, "rev-vdW-DF2 against r²SCAN+rVV10": {"on_each_member's_sign": {"agree": 2, "disagree": 0}, "on_each_pair's_order": {"agree": 1, "disagree": 0}, "mean_difference": 0.165, "mean_absolute_difference_as_percent_of_the_mean_size": 47.1, "mean_absolute_difference_in_changes_between_members_as_percent_of_their_mean_size": 1.4}, "RPBE against r²SCAN+rVV10": {"on_each_member's_sign": {"agree": 1, "disagree": 1}, "on_each_pair's_order": {"agree": 1, "disagree": 0}, "mean_difference": 1.58, "mean_absolute_difference_as_percent_of_the_mean_size": 451.4, "mean_absolute_difference_in_changes_between_members_as_percent_of_their_mean_size": 91.4}}}, {"quantity": "the adsorption energy, in eV", "methods_and_checks": [{"for": ["Cl"], "about": "Plane-wave PAW DFT on slabs in the DFT code, with no zero-point terms. A learned potential proposed the structures, r²SCAN+rVV10 converged them, and any other method is a single point on those. This sort of step missed our check against measurements. Against 4 measured apparent activation energies, of silanes with silica's OH and of water with Al–CH₃, with zero-point terms added, r²SCAN+rVV10 was off by 0.27 eV on average (31% of their mean size), and too low in 2. On the same structures the error was 0.26 eV (30%) in HSE06-D3(BJ), 0.28 eV (33%) in rev-vdW-DF2, 0.48 eV (56%) in RPBE. Of 5 differences over 0.3 eV between those cases, r²SCAN+rVV10 had the right sign in 3, and was off by 0.45 eV (55%) on average. One reference was measured in supercritical CO₂, and one is our slope through two measured rates. No barrier of a metal precursor, or on a nitride, was checked. As a rough test of energies, one molecule's ligand exchanges in r²SCAN+rVV10 released this share of a whole cycle's measured heat, which includes the film's condensation: 72% for Al₂O₃. RPBE has no dispersion term, so can put a state that dispersion binds, as it does a large adsorbed molecule, far too high. The methods' agreement is therefore also counted without it. A value “on a cluster” is a hybrid's on the slab, corrected to the named method on a cluster that is cut from it, and so isn't independent of that hybrid's."}, {"for": ["OiPr"], "about": "Plane-wave PAW DFT on slabs in the DFT code, with no zero-point terms. A learned potential proposed the structures, r²SCAN+rVV10 converged them, and any other method is a single point on those. This sort of step missed our check against measurements. Against 4 measured apparent activation energies, of silanes with silica's OH and of water with Al–CH₃, with zero-point terms added, r²SCAN+rVV10 was off by 0.27 eV on average (31% of their mean size), and too low in 2. On the same structures the error was 0.26 eV (30%) in HSE06-D3(BJ), 0.28 eV (33%) in rev-vdW-DF2, 0.48 eV (56%) in RPBE. Of 5 differences over 0.3 eV between those cases, r²SCAN+rVV10 had the right sign in 3, and was off by 0.45 eV (55%) on average. One reference was measured in supercritical CO₂, and one is our slope through two measured rates. No barrier of a metal precursor, or on a nitride, was checked. As a rough test of energies, one molecule's ligand exchanges in r²SCAN+rVV10 released this share of a whole cycle's measured heat, which includes the film's condensation: 72% for Al₂O₃. RPBE has no dispersion term, so can put a state that dispersion binds, as it does a large adsorbed molecule, far too high. The methods' agreement is therefore also counted without it."}], "members": [{"member": "Cl", "r²SCAN+rVV10": -1.04, "HSE06-D3(BJ)": -1.17, "rev-vdW-DF2": -0.86, "RPBE": 0.13, "ωB97M-V on a cluster": -1.11}, {"member": "OiPr", "r²SCAN+rVV10": -0.89, "HSE06-D3(BJ)": -1.01, "rev-vdW-DF2": -0.81, "RPBE": 0.33, "ωB97M-V": -0.96}], "agreement": {"margin": 0.03, "all methods but RPBE and ωB97M-V on a cluster": {"on_each_member's_sign": {"agree": 2, "disagree": 0}, "on_each_pair's_order": {"agree": 1, "disagree": 0}}, "all methods": {"on_each_member's_sign": {"agree": 0, "disagree": 2}, "on_each_pair's_order": {"agree": 1, "disagree": 0}}, "HSE06-D3(BJ) against r²SCAN+rVV10": {"on_each_member's_sign": {"agree": 2, "disagree": 0}, "on_each_pair's_order": {"agree": 1, "disagree": 0}, "mean_difference": -0.125, "mean_absolute_difference_as_percent_of_the_mean_size": 13.0, "mean_absolute_difference_in_changes_between_members_as_percent_of_their_mean_size": 6.7}, "rev-vdW-DF2 against r²SCAN+rVV10": {"on_each_member's_sign": {"agree": 2, "disagree": 0}, "on_each_pair's_order": {"agree": 1, "disagree": 0}, "mean_difference": 0.13, "mean_absolute_difference_as_percent_of_the_mean_size": 13.5, "mean_absolute_difference_in_changes_between_members_as_percent_of_their_mean_size": 66.7}, "RPBE against r²SCAN+rVV10": {"on_each_member's_sign": {"agree": 0, "disagree": 2}, "on_each_pair's_order": {"agree": 1, "disagree": 0}, "mean_difference": 1.19, "mean_absolute_difference_as_percent_of_the_mean_size": 123.8, "mean_absolute_difference_in_changes_between_members_as_percent_of_their_mean_size": 33.3}}}, {"quantity": "the reaction energy, in eV", "methods_and_checks": [{"for": ["Cl"], "about": "Plane-wave PAW DFT on slabs in the DFT code, with no zero-point terms. A learned potential proposed the structures, r²SCAN+rVV10 converged them, and any other method is a single point on those. This sort of step missed our check against measurements. Against 4 measured apparent activation energies, of silanes with silica's OH and of water with Al–CH₃, with zero-point terms added, r²SCAN+rVV10 was off by 0.27 eV on average (31% of their mean size), and too low in 2. On the same structures the error was 0.26 eV (30%) in HSE06-D3(BJ), 0.28 eV (33%) in rev-vdW-DF2, 0.48 eV (56%) in RPBE. Of 5 differences over 0.3 eV between those cases, r²SCAN+rVV10 had the right sign in 3, and was off by 0.45 eV (55%) on average. One reference was measured in supercritical CO₂, and one is our slope through two measured rates. No barrier of a metal precursor, or on a nitride, was checked. As a rough test of energies, one molecule's ligand exchanges in r²SCAN+rVV10 released this share of a whole cycle's measured heat, which includes the film's condensation: 72% for Al₂O₃. RPBE has no dispersion term, so can put a state that dispersion binds, as it does a large adsorbed molecule, far too high. The methods' agreement is therefore also counted without it. A value “on a cluster” is a hybrid's on the slab, corrected to the named method on a cluster that is cut from it, and so isn't independent of that hybrid's."}, {"for": ["OiPr"], "about": "Plane-wave PAW DFT on slabs in the DFT code, with no zero-point terms. A learned potential proposed the structures, r²SCAN+rVV10 converged them, and any other method is a single point on those. This sort of step missed our check against measurements. Against 4 measured apparent activation energies, of silanes with silica's OH and of water with Al–CH₃, with zero-point terms added, r²SCAN+rVV10 was off by 0.27 eV on average (31% of their mean size), and too low in 2. On the same structures the error was 0.26 eV (30%) in HSE06-D3(BJ), 0.28 eV (33%) in rev-vdW-DF2, 0.48 eV (56%) in RPBE. Of 5 differences over 0.3 eV between those cases, r²SCAN+rVV10 had the right sign in 3, and was off by 0.45 eV (55%) on average. One reference was measured in supercritical CO₂, and one is our slope through two measured rates. No barrier of a metal precursor, or on a nitride, was checked. As a rough test of energies, one molecule's ligand exchanges in r²SCAN+rVV10 released this share of a whole cycle's measured heat, which includes the film's condensation: 72% for Al₂O₃. RPBE has no dispersion term, so can put a state that dispersion binds, as it does a large adsorbed molecule, far too high. The methods' agreement is therefore also counted without it."}], "members": [{"member": "Cl", "r²SCAN+rVV10": -0.38, "HSE06-D3(BJ)": -0.58, "rev-vdW-DF2": -0.35, "RPBE": 0.13, "ωB97M-V on a cluster": -0.53}, {"member": "OiPr", "r²SCAN+rVV10": -0.1, "HSE06-D3(BJ)": -0.33, "rev-vdW-DF2": -0.05, "RPBE": 0.6, "ωB97M-V": -0.21}], "agreement": {"margin": 0.03, "all methods but RPBE and ωB97M-V on a cluster": {"on_each_member's_sign": {"agree": 2, "disagree": 0}, "on_each_pair's_order": {"agree": 1, "disagree": 0}}, "all methods": {"on_each_member's_sign": {"agree": 0, "disagree": 2}, "on_each_pair's_order": {"agree": 1, "disagree": 0}}, "HSE06-D3(BJ) against r²SCAN+rVV10": {"on_each_member's_sign": {"agree": 2, "disagree": 0}, "on_each_pair's_order": {"agree": 1, "disagree": 0}, "mean_difference": -0.215, "mean_absolute_difference_as_percent_of_the_mean_size": 89.6, "mean_absolute_difference_in_changes_between_members_as_percent_of_their_mean_size": 10.7}, "rev-vdW-DF2 against r²SCAN+rVV10": {"on_each_member's_sign": {"agree": 2, "disagree": 0}, "on_each_pair's_order": {"agree": 1, "disagree": 0}, "mean_difference": 0.04, "mean_absolute_difference_as_percent_of_the_mean_size": 16.7, "mean_absolute_difference_in_changes_between_members_as_percent_of_their_mean_size": 7.1}, "RPBE against r²SCAN+rVV10": {"on_each_member's_sign": {"agree": 0, "disagree": 2}, "on_each_pair's_order": {"agree": 1, "disagree": 0}, "mean_difference": 0.605, "mean_absolute_difference_as_percent_of_the_mean_size": 252.1, "mean_absolute_difference_in_changes_between_members_as_percent_of_their_mean_size": 67.9}}}]}